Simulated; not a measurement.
{"formula": "KSmS2", "space_group": "R-3m", "property": "lattice thermal conductivity", "of": {"temperature_K": 600}, "method": {"name": "the phonons' Boltzmann equation with three-phonon, four-phonon and isotope scattering, and wave-like tunnelling between branches, on forces from r²SCAN+rVV10", "program": "Our DFT code, phono3py 4.13 and FourPhonon 1.3, with our own scripts for the force constants", "known_error": "In our test of r²SCAN near 300 K on 44 crystals that are bonded in three dimensions, it lay typically 13% above single crystals' measured values and 50% above polycrystals', and one in ten was off by a factor of 2."}, "notes": ["The conductivity is a mean over directions, for the perfect lattice as it is at 0 K, whether or not that survives to this temperature.", "The force constants were fitted to the forces in 108 randomly displaced supercells, with Born charges found by perturbation theory in our DFT code with r²SCAN.", "The strongest bonds set the cubic forces' share, which says little of a loosely held atom.", "The carriers' medians are weighted by the heat that each mode carries, and that of the free path needn't be the product of the other two. These medians follow whichever modes still carry the heat, so more scattering can raise them.", "The carriers' speed along a direction is only its part that way, and the figures that name no direction are of the mean.", "Branches are counted from the lowest at each wavevector.", "The phonons' mesh has 3,969 wavevectors, and a listed mode's share of the heat is that of all its equivalent wavevectors together. The modes nearest Γ also stand for the longer waves that the mesh misses, so their shares, and those of the lowest frequencies, depend on the mesh.", "Tunnelling between branches is in the conductivity, and is left out of the shares of the heat and of the medians.", "The 4f levels of Sm, which scatter phonons and hold heat in a real crystal, are left out.", "Wavevectors q are in the reciprocal axes of the conventional cell.", "Our tests of these vibrations against measurement had no crystal with a partly filled 4f shell in the core.", "The remaining notes are on the crystal's structure and ground state.", "Sm is calculated as trivalent, with its 4f electrons held in the core, so their moment and levels are left out. Its PAW file is pslibrary's, regenerated with an added f projector that was set by agreement with VASP.", "Sm's empty 4f level may really lie below the conduction band, and narrow the gap.", "The gap in r²SCAN+rVV10 is usually too narrow, unless a real 4f level lies inside it."], "structure": {"cell": {"a": 4.11, "c": 21.831}, "sites": [["K", "3a", 0, 0, 0], ["Sm", "3b", 0, 0, 0.5], ["S", "6c", 0, 0, 0.2362]], "relaxed_in": "r²SCAN+rVV10", "starting_structure": "a measured one from the Crystallography Open Database"}, "values": {"conductivity_W_per_m_K": 2.2, "conductivity_by_axis_W_per_m_K": {"a": 2.7, "b": 2.7, "c": 1.3}, "isotopically_pure_conductivity_W_per_m_K": 2.3, "conductivity_in_100_nm_grains_W_per_m_K": 1.8, "conductivity_by_axis_within_one_100_nm_grain_W_per_m_K": {"a": 2.2, "b": 2.2, "c": 0.91}, "frequency_below_which_heat_is_carried_in_100_nm_grains_cm-1": {"50%": 73, "90%": 133}, "percent_of_heat_by_the_lowest_three_branches_in_100_nm_grains": 81, "lattice_thermal_diffusivity_mm2_per_s": 1.5, "isochoric_heat_capacity_MJ_per_m3_K": 1.53, "heat_carriers": {"median_free_path_nm": 11, "median_speed_km_per_s": 2.3, "median_lifetime_ps": 4.7, "percent_of_heat_capacity_that_carries_half_the_heat": 2.8}, "heat_carriers_along_the_best_direction": {"median_speed_km_per_s": 1.8, "median_lifetime_ps": 4.4, "percent_of_heat_capacity_that_carries_half_the_heat": 2.1}, "heat_carriers_along_the_worst_direction": {"median_speed_km_per_s": 1.7, "median_lifetime_ps": 13, "percent_of_heat_capacity_that_carries_half_the_heat": 0.28}, "frequency_below_which_heat_is_carried_cm-1": {"50%": 65, "90%": 125}, "percent_of_heat_by_frequency_cm-1": {"0 to 20": 10, "20 to 40": 20, "40 to 60": 16, "60 to 80": 20, "80 to 100": 15, "100 to 120": 8, "120 to 140": 5, "140 to 160": 2, "160 to 180": 0, "over 180": 5}, "percent_of_heat_by_branch": {"1": 25, "2": 30, "3": 30, "4": 5, "5": 3, "6": 2, "7 to 12": 5}, "modes_that_carry_the_most_heat": [{"branch": 3, "at": "q = (1/21, 0, 0)", "equivalent_wavevectors": 6, "frequency_cm-1": 22, "speed_km_per_s": 5.1, "lifetime_ps": 23, "percent_of_heat": 2.7}, {"branch": 2, "at": "q = (1/21, 0, 1/3)", "equivalent_wavevectors": 6, "frequency_cm-1": 18, "speed_km_per_s": 2.8, "lifetime_ps": 72, "percent_of_heat": 2.5}, {"branch": 1, "at": "q = (0, 1/21, 1/3)", "equivalent_wavevectors": 6, "frequency_cm-1": 18, "speed_km_per_s": 2.7, "lifetime_ps": 66, "percent_of_heat": 2.2}, {"branch": 3, "at": "q = (0, 0, 1/3)", "equivalent_wavevectors": 2, "frequency_cm-1": 22, "speed_km_per_s": 4.2, "lifetime_ps": 57, "percent_of_heat": 2.0}, {"branch": 1, "at": "q = (1/21, 0, 1/3)", "equivalent_wavevectors": 6, "frequency_cm-1": 17, "speed_km_per_s": 2.4, "lifetime_ps": 66, "percent_of_heat": 1.7}, {"branch": 2, "at": "q = (1/21, 0, 0)", "equivalent_wavevectors": 6, "frequency_cm-1": 13, "speed_km_per_s": 3.1, "lifetime_ps": 33, "percent_of_heat": 1.4}, {"branch": 3, "at": "q = (0, 1/21, 1/3)", "equivalent_wavevectors": 6, "frequency_cm-1": 29, "speed_km_per_s": 4.2, "lifetime_ps": 16, "percent_of_heat": 1.3}, {"branch": 3, "at": "q = (1/21, 1/21, 0)", "equivalent_wavevectors": 6, "frequency_cm-1": 38, "speed_km_per_s": 4.8, "lifetime_ps": 14, "percent_of_heat": 1.2}], "heat_capacity_weighted_anharmonic_linewidth_percent_of_frequency": 3.4, "cubic_forces_at_classical_thermal_displacements_percent_of_harmonic": 29, "four_phonon_percent_of_heat_carrying_phonons_scattering": 13, "tunnelling_percent_of_conductivity": 5}, "ground_state": {"method": "r²SCAN+rVV10", "program": "our DFT code", "energy_above_hull_meV_per_atom": 0, "magnetic_order_without_4f_moments": "none"}, "notes_on_the_results": {"notes": ["The conductivity would be 17% higher without four-phonon scattering, and 1% lower in the relaxation-time approximation.", "Our own correction for the longest sound waves, which phono3py's mesh samples poorly, gives 7% of the conductivity.", "The grains' walls are taken to scatter every phonon. The conductivity in grains includes 0.10 W/(m K) of tunnelling, which was calculated again with the walls' scattering added to the modes' widths. The values by axis within one grain include tunnelling.", "Tunnelling isn't calculated again for the mean values without four-phonon scattering and with one isotope of each element, but is held at 0.10 W/(m K).", "By the fitted force constants, the lowest optical mode at Γ is 104 cm⁻¹, moving the atoms mostly perpendicular to c, with 75% of its kinetic energy on K and 24% on Sm; and the lowest mode of the waves that double the cell, at q = (0, 0, 3/2), is 43 cm⁻¹, moving the atoms mostly perpendicular to c, with 79% of its kinetic energy on Sm and 21% on S. A mode can be low because its atoms are heavy, so these shares needn't show which atom is held most loosely.", "A separate calculation of its harmonic spectrum, by frozen waves, found no imaginary mode at its own wavevectors."]}, "run_times": {"this_property": ["Drawing of randomly displaced supercells: 1 s on 4 vCPUs (AMD EPYC).", "Our DFT code, r²SCAN+rVV10 single point, 56 runs: from 6 s (20 atoms, 18 k-points) to 19 s (32 atoms, 24 k-points) on 16 vCPUs, summing to 10 min.", "Our DFT code, r²SCAN+rVV10 single point, 56 runs: from 9 s (16 atoms, 2×2×2 k-mesh) to 27 s (24 atoms, 12 k-points) on 4 vCPUs (AMD EPYC), summing to 16 min.", "Our DFT code, r²SCAN DFPT permittivity and Born charges with their ground state (4 atoms, 108 k-points, 256-point k-mesh for the field's response in a reduced basis, 400-point k-mesh for the sum of the electric susceptibility): 99 s on 4 vCPUs (AMD EPYC).", "phono3py and FourPhonon, phonon Boltzmann transport with three-phonon scattering and randomly sampled four-phonon processes, after a fit of force constants to given forces (4 atoms, 3,969 three-phonon q-points): 3.8 min on 16 vCPUs (AMD EPYC).", "Together these used 4.9 vCPU-hours."]}}